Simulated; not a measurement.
{"formula": "La2TiVS6", "space_group": "P2_1/c", "property": "magnetocrystalline anisotropy and orbital moments", "method": {"name": "r²SCAN with spin–orbit coupling, in the projected form, by second variation, without the spins' canting", "program": "dft", "known_error": "On insulators with first-row d³ or high-spin d⁵ ions in our tests, it missed the measured anisotropy by up to 0.35 meV per magnetic atom. On eight of those in the DFT code, second variation missed by up to 0.13 meV, which was half of that crystal's measured value, and gave the wrong sign for one with a tiny anisotropy. r²SCAN has no unique form for spins that can tilt. On 60 random magnets with small cells, in the DFT code but with older PAW data and coarser k-meshes, the spin–orbit part in its multicollinear form, which we trust less, differed from the projected form's by a median of 21%, and had the other sign for 6."}, "notes": ["The anisotropy is for 0 K, and includes the dipolar energy. We haven't tested the orbital moments against measurements.", "The remaining notes are on the crystal's structure and ground state.", "r²SCAN can choose the wrong magnetic order, or give one to a crystal that really has none."], "caution": "Some of these results are doubtful; see the notes after them.", "values": {"anisotropy_constant_MJ_per_m3": 0.0069, "anisotropy_energy_meV_per_magnetic_atom": 0.0091, "easy_axis": "[1 0 0.97]", "hard_axis": "b", "direction_is_clear_of_the_known_error": false, "orbital_moments_μB": {"spins along [1 0 0.97]": {"Ti": -0.006, "V": -0.027}, "spins along [1 0 −0.02]": {"Ti": 0.001, "V": -0.025}}}, "structure": {"cell": {"a": 6.416, "b": 7.034, "c": 11.297, "beta": 124.05}, "sites": [["La", "4e", 0.2847, 0.0948, 0.7507], ["Ti", "2a", 0, 0, 0], ["V", "2d", 0.5, 0, 0.5], ["S", "4e", 0.1471, 0.0169, 0.2482], ["S", "4e", 0.2302, 0.6957, 0.0494], ["S", "4e", 0.3631, 0.1885, 0.0488]], "relaxed_in": "r²SCAN", "starting_structure": "a calculated one from the Alexandria database"}, "ground_state": {"method": "r²SCAN", "program": "dft", "energy_above_hull_meV_per_atom": 0, "magnetic_order": "antiferromagnetic"}, "notes_on_the_results": {"notes": ["In the calculated order, spins are parallel out to 6.42 Å, and opposed in all of the V–V pairs at 6.65 Å and in all at 6.70 Å. The real crystal's pattern can be another.", "Spin–orbit coupling is added to the collinear state by second variation. In r²SCAN the spin moments within atomic spheres are Ti ±0.04, V ±2.14 μB. Without spin–orbit coupling, and on a rough k-mesh, the gap is about 0.4 eV.", "The easiest direction comes out as [1 0 0.97]. Spins along [1 0 −0.02] cost 0.0091 meV per magnetic atom more, and along b, the hardest, 0.0104. The barrier between the first two is K = 0.0069 MJ/m³, to within about 0.0004 from the k-points and their smearing. K is less than semilocal functionals usually miss by in an insulator, so which direction is easier isn't settled.", "In meV per magnetic atom, the energy along [1 0 −0.02] less that along [1 0 0.97] is made of +0.0159 from spin–orbit coupling in second variation and −0.0068 from the dipolar fields between the atoms (without a sample's shape). Half the change in each element's spin–orbit energy is La +0.0081, Ti −0.0033, V +0.0069, S +0.0043. That splits what two elements cause together equally between them, and would add up to the first part if second order were exact.", "Orbital moments are means over a site's atoms, projected on orthogonalised (Löwdin) atomic orbitals, in second variation, and positive where parallel to the atom's spin.", "The dipolar part is summed over the spin density of the run without spin–orbit coupling. It leaves out each atom's field on itself, taking an atom to be all the points that lie nearest to it. With touching spheres as the atoms, it would be −0.0076 meV per magnetic atom, in place of −0.0068.", "In its projected form, r²SCAN sees the spin density only along the direction that is being tested, so a tilt of the spins away from that direction has no exchange field. Symmetry lets the spins cant when they lie along some of these directions. The projected form leaves out the energy of that canting, which can exceed the whole anisotropy, and reverse its sign. Second variation in the multicollinear form, which includes canting but can also give an ion a false anisotropy, above all one of spin ½, would make the whole energy along [1 0 −0.02] less that along [1 0 0.97] +0.0000 meV per magnetic atom, in place of +0.0091, and [1 0 0.39] the easiest direction.", "The finest k-mesh has 288 points, with a smearing of 0.05 eV. The directions are compared by their free energies at that smearing. The PAW data and the cutoff, of 429 eV, are the defaults of the DFT code.", "The remaining notes are on the crystal's structure and ground state.", "Without a U, the gap in r²SCAN of a compound with moments on an open d shell can be several times too narrow."]}, "run_times": {"this_property": ["r²SCAN single point (20 atoms, 36 k-points, spin-polarised): 17 s on 8 vCPUs (Intel Xeon).", "NumPy and SciPy, dipolar sum over the spin density: 8 s on 8 vCPUs (Intel Xeon).", "r²SCAN single point with force-theorem magnetic anisotropy, continued from the converged state, 2 runs (20 atoms, 36 k-points, 288-point k-mesh for the non-self-consistent bands, spin-polarised): 2.9 to 3.4 min each on 8 vCPUs (Intel Xeon).", "Together these used 53 vCPU-minutes."]}}